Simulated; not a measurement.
{"formula": "ZnCo2Cl6", "space_group": "C2/c", "property": "a calculation that gave no result", "of": {"calculation": "magnetocrystalline anisotropy", "settings": {"functional": "r2SCAN", "self-consistent": false}}, "method": {"name": "magnetocrystalline anisotropy, for the crystal as relaxed in r²SCAN+U+rVV10 (U = 2.3 eV on Co)", "program": "dft"}, "notes": ["The remaining notes are on the crystal's structure and ground state.", "In our tests on five chlorides and bromides, the gap in r²SCAN with a U was up to 1.5 eV too narrow.", "r²SCAN+U+rVV10 can choose the wrong magnetic order, or give one to a crystal that really has none."], "caution": "The crystal's structure or ground state is in some doubt; see the notes after the results.", "structure": {"cell": {"a": 12.886, "b": 13.092, "c": 5.854, "beta": 116.8}, "sites": [["Zn", "4e", 0, 0.1855, 0.25], ["Co", "8f", 0.1972, 0.4157, 0.3276], ["Cl", "8f", 0.1135, 0.0886, 0.5976], ["Cl", "8f", 0.1191, 0.2666, 0.1192], ["Cl", "8f", 0.1398, 0.4262, 0.6436]], "relaxed_in": "r²SCAN+U+rVV10 (U = 2.3 eV on Co)", "starting_structure": "a calculated one from the Alexandria database"}, "ground_state": {"method": "r²SCAN+U+rVV10", "program": "dft", "energy_above_hull_meV_per_atom": 62, "magnetic_order": "antiferromagnetic"}, "notes_on_the_results": {"notes": ["The anisotropy is not settled, since the spins' response to spin–orbit coupling comes out unstable. An unstable response may be the method's fault, or the calculated collinear order may be no minimum.", "The remaining notes are on the crystal's structure and ground state.", "The crystal's relaxation moved far from the starting structure."]}, "run_times": {"this_calculation": ["r²SCAN single point with force-theorem magnetic anisotropy, stopped by an error, 3 runs (18 atoms, 24 k-points, spin-polarised): 2.2 to 3.8 min each on 16 vCPUs (Intel Xeon), summing to 9.4 min."]}}